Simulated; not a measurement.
{"formula": "Ba3SrSi2", "space_group": "Pmc2_1", "property": "dielectric response", "method": {"name": "r²SCAN perturbation theory, at 0 K", "program": "dft", "known_error": "In our tests against measurements, in r²SCAN, electronic permittivities of main-group and closed-shell compounds were typically 4% too high (65 crystals), and static ones from 20 to 40 were 16% off (20, mostly measured at room temperature)."}, "notes": ["In our tests on crystals that have gaps under 1.5 eV and no Pb or Bi, the electronic permittivity was up to 40% off.", "The indices and the reflectance, at normal incidence, hold well below the gap and above the vibrations, and the polarisability is by Clausius and Mossotti's relation. A single permittivity is a mean over directions, and the single index and the reflectance follow from the mean electronic permittivity. The principal indices are listed lowest first, and the birefringence is their spread.", "Tensors have x along a and y in the plane of a and b, and a Born tensor is that of the atom at its site's listed position, with a row for each direction of the field. An element's sites are numbered in the structure's order.", "The listed frequencies are harmonic, at Γ and transverse, with each degenerate set given once. Stability away from Γ wasn't calculated.", "The static permittivity is for a cell that keeps its shape, so it leaves out any part from a piezoelectric strain."], "caution": "Some of these results are doubtful; see the notes after them.", "structure": {"cell": {"a": 5.372, "b": 10.114, "c": 8.278}, "sites": [["Ba", "2a", 0, 0.0798, 0], ["Ba", "2a", 0, 0.3345, 0.3673], ["Ba", "2b", 0.5, 0.1685, 0.6642], ["Sr", "2b", 0.5, 0.4166, 0.0308], ["Si", "2a", 0, 0.3514, 0.7741], ["Si", "2b", 0.5, 0.1528, 0.2586]], "relaxed_in": "r²SCAN", "starting_structure": "a calculated one from the Alexandria database"}, "values": {"static_permittivity": 30.1, "electronic_permittivity": 15.2, "ionic_permittivity": 14.9, "refractive_index": 3.9, "principal_refractive_indices": [3.827, 3.903, 3.968], "birefringence": 0.141, "reflectance_below_the_gap": 0.35, "electronic_polarisability_Å3_per_formula_unit": 44.3, "static_permittivity_tensor": [[32.5, 0, 0], [0, 25.9, 0], [0, 0, 31.9]], "electronic_permittivity_tensor": [[14.6, 0, 0], [0, 15.2, 0], [0, 0, 15.7]], "born_charges_e": [{"site": "Ba1", "mean": 2.35, "tensor": [[2.62, 0, 0], [0, 2.04, -0.09], [0, -0.08, 2.39]]}, {"site": "Ba2", "mean": 1.72, "tensor": [[1.54, 0, 0], [0, 1.77, 0.02], [0, 0.18, 1.85]]}, {"site": "Ba3", "mean": 1.83, "tensor": [[1.69, 0, 0], [0, 1.82, 0.17], [0, 0.21, 1.99]]}, {"site": "Sr", "mean": 2.37, "tensor": [[2.6, 0, 0], [0, 2.32, 0.04], [0, -0.04, 2.18]]}, {"site": "Si1", "mean": -4.13, "tensor": [[-4.08, 0, 0], [0, -4.16, -0.06], [0, 0.15, -4.15]]}, {"site": "Si2", "mean": -4.14, "tensor": [[-4.37, 0, 0], [0, -3.78, -0.2], [0, -0.01, -4.25]]}], "infrared_active_frequencies_cm-1": [47, 48, 51, 54, 58, 61, 73, 75, 78, 80, 85, 96, 96, 96, 100, 102, 112, 152, 156, 166, 169, 169, 185, 193, 194, 218, 221], "permittivity_that_each_adds": [0.63, 0.44, 0.28, 0.13, 0.05, 0.05, 0.28, 0.0, 1.64, 0.39, 0.06, 0.15, 0.0, 0.43, 0.07, 0.01, 0.02, 2.91, 3.82, 0.4, 0.08, 0.83, 1.72, 0.0, 0.38, 0.07, 0.02], "other_optical_frequencies_cm-1": [39, 62, 73, 80, 157, 177], "highest_polar_longitudinal_frequency_cm-1": 231}, "ground_state": {"method": "r²SCAN", "program": "dft", "energy_above_hull_meV_per_atom": 34, "magnetic_order": "none"}, "notes_on_the_results": {"notes": ["The k-mesh may be coarse for the vibrations. It wasn't refined further, since a small error in their forces would change the static permittivity by under 4%.", "The least direct gap is only 0.41 eV in r²SCAN, whose gaps are usually too narrow, so the electronic permittivity and the figures that grow with it may be too large. In our tests r²SCAN's ε∞ was 7% above measurement in GaAs, but 29% in Cu₂O, whose band edge has d states.", "Of the 14.9 that the ions add to the mean permittivity, 3.82 comes from the vibration at 156 cm⁻¹ (kinetic energy 86% Si and 11% Ba), 2.91 from that at 152 cm⁻¹ (83% Si and 17% Ba) and 1.72 from that at 185 cm⁻¹ (91% Si). The lowest vibration that adds 0.1 or more is at 47 cm⁻¹ (83% Ba and 13% Sr), and adds 0.63. The polar vibrations' mean frequency, weighted by what each adds and taken over inverse squares, is 99 cm⁻¹.", "The lowest optical vibration's kinetic energy is 68% Ba, 21% Sr and 11% Si, and the highest one's 96% Si.", "The remaining notes are on the crystal's structure and ground state.", "In r²SCAN, a gap as narrow as this crystal's is often half the real one, or less."]}, "run_times": {"this_property": ["r²SCAN DFPT Γ-point phonons, permittivity and Born charges with their ground state (12 atoms, 90 k-points, 350-point k-mesh for the density and further k-points of its own for the field's response): 5.8 min on 16 vCPUs (AMD EPYC)."]}}